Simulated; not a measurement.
{"formula": "Ba5SnTe6", "space_group": "C2/m", "property": "point defect", "of": {"defect": "Sb on Sn's site"}, "method": {"name": "HSE06 supercell at one k-point, with the atoms held where r²SCAN+rVV10 left them after a search in PBEsol, and corrected for its size", "program": "VASP 6.6.1, with our DFT code for the band gap and the permittivities, and pydefect 0.10.1 for the correction"}, "notes": ["Charges from +1 to −3 were calculated, in a supercell of 48 atoms whose images lie 12.9 Å apart. There, at one mean-value k-point, away from Γ, VASP relaxed 20 defect structures with PBEsol, and then, with r²SCAN+rVV10, the best at each charge that the defect held. A relaxation stops, often at its first step in the second functional, once it is predicted to gain under 4 meV more in the first or 8 meV in the second, and that gain is counted. One that runs out of steps may have up to 50 meV left. The size correction (after Kumagai and Oba) uses a static permittivity of 24 to 33 by axis.", "Only the nearest neighbours are listed, so longer bonds may be left out.", "The remaining notes are on the crystal's structure and ground state.", "The gap in r²SCAN+rVV10 is typically 20 to 30% too narrow, by our tests.", "With spin–orbit coupling a gap in r²SCAN+rVV10 is usually too narrow, so it needn't be nearer the real one than the gap without."], "caution": "Some of these results are doubtful; see the notes after them.", "structure": {"cell": {"a": 8.472, "b": 14.67, "c": 8.472, "beta": 109.51}, "sites": [["Ba", "2a", 0, 0, 0], ["Ba", "4g", 0, 0.3315, 0], ["Ba", "4h", 0, 0.1661, 0.5], ["Sn", "2d", 0, 0.5, 0.5], ["Te", "4i", 0.2618, 0, 0.7429], ["Te", "8j", 0.2403, 0.34, 0.7414]], "relaxed_in": "r²SCAN+rVV10", "starting_structure": "a calculated one from the Alexandria database"}, "values": {"host_band_gap_eV": 2.3, "stable_charges": [1, -1, -2, -3], "transition_levels": [{"charges": "+1/-1", "above_valence_band_eV": 1.64, "below_conduction_band_eV": 0.66}, {"charges": "-1/-2", "above_valence_band_eV": 2.02, "below_conduction_band_eV": 0.28}, {"charges": "-2/-3", "above_valence_band_eV": 2.03, "below_conduction_band_eV": 0.26}]}, "ground_state": {"method": "r²SCAN+rVV10", "program": "our DFT code", "energy_above_hull_meV_per_atom": 37, "magnetic_order": "none"}, "notes_on_the_results": {"notes": ["VASP then ran HSE06 on six of the defect's structures and on the perfect cell, with the atoms held. Those are the states that were stable in r²SCAN or might become so, and the hybrid hasn't tested any other charge. The valence-band top is the perfect cell's highest level, moved by r²SCAN's step from its k-point to the true top, and the gap of 2.3 eV is HSE06's by our DFT code. These values leave out spin–orbit coupling, which narrows the ground state's gap by 0.13 eV.", "As the Fermi level rises through the gap, the defect's charge goes from +1 to −1, then −2, then −3. (+1/−1) lies 1.64 eV above the valence-band top and 0.66 eV below the conduction-band bottom. It takes more than one electron at once (negative U), and there the charge 0 lies 0.24 eV higher. (−1/−2) lies 2.02 eV above the valence-band top and 0.28 eV below the conduction-band bottom. (−2/−3) lies 2.03 eV above the valence-band top and 0.26 eV below the conduction-band bottom.", "Counting from the valence-band top, the study from r²SCAN+rVV10's energies, in the same gap, has (+1/−1) at 1.66 eV; (−1/−2) at 1.98 eV; (−2/−3) at 2.01 eV.", "At a charge of +1, it has 6 Te at 3.15 to 3.20 Å, where Sn had 6 Te at 3.33 Å. At a charge of −1, it has 3 Te at 3.01 to 3.03 Å, where Sn had 6 Te at 3.33 Å (of which 3 Te are now 4.50 to 4.59 Å away), and lies 1.5 Å off the site. At a charge of −2, with one unpaired electron and 61% of the atoms' spin on one Sb, it has 3 Te at 2.99 to 3.60 Å and 1 Ba at 3.41 Å, where Sn had 6 Te at 3.33 Å (of which 3 Te are now 4.25 to 4.78 Å away), and lies 1.5 Å off the site. At a charge of −3, it has 2 Te at 3.02 Å and 1 Ba at 3.28 Å, where Sn had 6 Te at 3.33 Å (of which 4 Te are now 4.13 to 4.85 Å away), and lies 1.6 Å off the site.", "That near the conduction-band bottom, and at so high a charge, (−1/−2) and (−2/−3) may not lie in the gap at all, given the error of the correction for the cell's size.", "The charge −2 is stable by only 0.01 eV, which is within this method's error, so it may not be stable at all."], "on_the_method": {"known_error": "Twenty donors' levels were 0.13 eV from measured ones on average, but the eight deeper than 0.1 eV were 0.3 off and the worst 1.2."}}, "run_times": {"this_property": ["Our DFT code, r²SCAN single point, 2 runs (12 atoms): 12 s (3×3×3 k-mesh) and 26 s (84 k-points) on 4 vCPUs (AMD EPYC).", "Our DFT code, r²SCAN single point with band energies, 2 runs (12 atoms, 3×3×3 k-mesh): 12 s (bands at 37 k-points) and 16 s (bands at 52 k-points) on 16 vCPUs (AMD EPYC).", "Our DFT code, r²SCAN single point with band energies (12 atoms, 3×3×3 k-mesh, bands at 10 k-points): 16 s on 4 vCPUs (AMD EPYC).", "Our DFT code, HSE06 single point with band energies, 2 runs (12 atoms, 3×3×3 k-mesh): 2.9 min (bands at 1 k-point) and 3.9 min (bands at 4 k-points) on 16 vCPUs (AMD EPYC).", "Our DFT code, r²SCAN single point with band energies (12 atoms, 36 k-points, bands at 4 k-points): 23 s on 4 vCPUs (AMD EPYC).", "Our DFT code, r²SCAN DFPT Γ-point phonons, permittivity and Born charges with their ground state (12 atoms, 32 k-points, further k-points of its own for the field's response): 67 s on 16 vCPUs (AMD EPYC).", "Our DFT code, r²SCAN DFPT Γ-point phonons with their ground state (12 atoms, 5×5×5 k-mesh): 1.8 min on 16 vCPUs (AMD EPYC).", "pydefect, finite-size charge corrections, 29 runs: 2 to 3 s each on 4 vCPUs, summing to 62 s.", "Its runs, timed or not, include those on the perfect crystal, and the semilocal search for the defect's structures."]}}